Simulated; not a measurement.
{"formula": "SrPdAu", "space_group": "C2/m", "property": "plasma frequency and Fermi velocity", "method": {"name": "r²SCAN", "program": "Our DFT code and BoltzTraP2 26.3.1", "known_error": "In our tests on 28 metals, its plasma frequencies missed the measured ones by 13% in the median and were mostly too high, most of all in the magnets Fe and FeSn, at 1.7 and 2.6 times the measured."}, "notes": ["BoltzTraP2 interpolated the bands from 1166 irreducible k-points. The sums over the Fermi surface are at 300 K, without spin–orbit coupling. The plasma frequency is Drude's, unscreened. All electrons are taken to have one mean free path λ, which isn't calculated. Correlations that make electrons heavier are left out."], "values": {"plasma_frequency_eV": 4.25, "rms_fermi_velocity_1e5_m_per_s": 6.95, "resistivity_times_mean_free_path_1e-16_ohm_m2": 19.3, "lowest_plasma_frequency_eV": 2.99, "highest_plasma_frequency_eV": 4.82, "resistivity_times_mean_free_path_along_best_axis_1e-16_ohm_m2": 15.0, "resistivity_times_mean_free_path_along_worst_axis_1e-16_ohm_m2": 38.8}, "structure": {"cell": {"a": 10.898, "b": 4.632, "c": 7.551, "beta": 132.49}, "sites": [["Sr", "4i", 0.0441, 0, 0.2932], ["Pd", "4i", 0.3418, 0, 0.2924], ["Au", "4i", 0.3317, 0, 0.8835]], "relaxed_in": "r²SCAN", "starting_structure": "a calculated one from the Alexandria database"}, "ground_state": {"method": "r²SCAN", "program": "our DFT code", "energy_above_hull_meV_per_atom": 58, "magnetic_order": "none"}, "repeats": [{"of": "a sum over the Fermi surface", "report": ["Fermi surface at 300 K, on the structure that our DFT code relaxed, by BoltzTraP2 on VASP's bands in r²SCAN without spin–orbit coupling.", "The plasma frequency is 4.82 eV along b, 4.69 at 3° from the normal to the bc plane and 2.99 at 3° from c, with a root mean square of 4.25. The root-mean-square velocity is 6.95 × 10⁵ m/s. On its own k-mesh and at 300 K, this sum has 0.33 states per eV and atom at the Fermi level.", "With one mean free path for all electrons, the resistivity times that path is 15.0 × 10⁻¹⁶ Ω m² along b, 15.8 at 3° from the normal to the bc plane and 38.8 at 3° from c, with a harmonic mean of 19.3.", "Each run chooses its own uniform k-mesh, which here has 4,400 points, so part of any difference from another run may be the mesh's."], "run_times": {"this_calculation": ["BoltzTraP2, band interpolation and Boltzmann transport, 3 runs (6 atoms, 3 bands): from 8 s (384 irreducible k-points) to 9 s (1,166 irreducible k-points) on 4 vCPUs (Intel Xeon), summing to 26 s."]}}], "notes_on_the_results": {"notes": ["The plasma frequency is 4.82 eV along b, 4.69 at 2° from the normal to the bc plane and 2.99 at 2° from c, with a root mean square of 4.25. On their own k-mesh, these sums have 0.34 states per eV and atom at the Fermi level.", "The resistivity times λ is 15.0 × 10⁻¹⁶ Ω m² along b, 15.8 at 3° from the normal to the bc plane and 38.8 at 3° from c, with a harmonic mean of 19.3.", "The remaining notes are on the crystal's structure and ground state.", "Another structure of this formula, one from Alexandria in space group Imma, lies 37 meV per atom below the crystal."]}, "run_times": {"this_property": ["Our DFT code, r²SCAN single point with band energies (6 atoms, 320 k-points, bands at 152 k-points): 32 s on 4 vCPUs (Intel Xeon).", "Our DFT code, r²SCAN single point with band energies, 4 runs (6 atoms, 320 k-points): from 10 s to 14 s (both of those: bands at 320 k-points) on 16 vCPUs (Intel Xeon), summing to 49 s.", "BoltzTraP2, band interpolation and Boltzmann transport, 3 runs (6 atoms, 3 bands): from 6 s (384 irreducible k-points) to 9 s (152 irreducible k-points) on 4 vCPUs (Intel Xeon), summing to 23 s.", "Together these used 17 vCPU-minutes."]}}